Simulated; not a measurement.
{"formula": "V6FeCo", "space_group": "P4/mmm", "property": "optical response and colour of a metal", "method": {"name": "r²SCAN", "program": "dft", "known_error": "In our tests on 21 metals, its reflectance near 633 nm missed the measured one by 4 percentage points in the median, but by 19 to 28 in copper, TiN and AuAl₂, and in an earlier test by 38 in VN."}, "notes": ["The spectrum is that of independent particles, without local fields or spin–orbit coupling. The free electrons' damping isn't calculated, but taken as 0.1 eV. The transitions between bands are smeared by 0.1 eV, and their lifetimes, which would smooth peaks and dips, are left out.", "A reflectance is a flat surface's at normal incidence, and the colour is that of its mirror reflection in daylight. They and ε are means over polarisations. The film is free-standing and has that mean ε, and the sunlight is AM1.5G. The sphere is far smaller than the wavelength, and a value for a range is a mean over photon energy.", "These are the figures of the magnetic order that is given, and can change much with that order. The plasma energy and colour can be far off if the moments are false.", "The lowest plasmon is taken as the first energy at which ε₁ rises through zero with an ε₂ under 2, or under 5 if that zero is sharp. The strongest peak of energy loss can lie far higher. Over 8 eV ε₁ often grazes zero, so the plasmon can be many eV wide, and another zero could have counted. Its energy hasn't been tested against measurement.", "The remaining notes are on the crystal's structure and ground state.", "r²SCAN puts the magnetic metals Cr, Fe and Co too low in energy beside many of their compounds, so one that has been made can seem unstable, most of all where that element is among its competing phases.", "r²SCAN can give a metal moments that are too large, or that the real one lacks, and can choose the wrong order."], "caution": "The crystal's structure or ground state is in some doubt; see the notes after the results.", "structure": {"cell": {"a": 4.127, "c": 5.838}, "sites": [["V", "1a", 0, 0, 0], ["V", "1d", 0.5, 0.5, 0.5], ["V", "4i", 0, 0.5, 0.2492], ["Fe", "1b", 0, 0, 0.5], ["Co", "1c", 0.5, 0.5, 0]], "relaxed_in": "r²SCAN", "starting_structure": "a calculated one from the Open Quantum Materials Database"}, "values": {"unscreened_plasma_energy_of_free_electrons_eV": 3.8, "least_unscreened_plasma_energy_over_polarisations_eV": 3.65, "polarisation_of_plasmon_and_onset": "along c", "lowest_plasmon_eV": 10.36, "interband_onset_eV": null, "reflectance_percent": {"450 nm": 63, "550 nm": 64, "633 nm": 68, "650 nm": 67}, "permittivity_at_633_nm": {"ε1": -7.4, "ε2": 41}, "interband_ε2": {"0.5 eV": 103, "0.75 eV": 77, "1 eV": 64, "1.25 eV": 49, "1.5 eV": 41, "2 eV": 39, "3 eV": 21, "5 eV": 10}, "plasmonic_quality_−ε1/ε2_at_633_nm": 0.18, "colour_CIELAB": {"L*": 84, "a*": 1, "b*": 2, "C*": 2}, "sunlight_absorbed_by_an_opaque_piece_percent": 34, "daylight_through_a_10_nm_film_percent": 12, "width_of_hyperbolic_range_eV": 0.0, "absorption_of_a_small_sphere_in_water_um2_per_um3": {"400 to 700 nm": 9.4, "700 to 1350 nm": 3.1}, "mean_interband_ε2_from_800_to_2500_nm": 64}, "ground_state": {"method": "r²SCAN", "program": "dft", "energy_above_hull_meV_per_atom": 55, "magnetic_order": "ferrimagnetic", "kind_of_order_is_decided_in_this_method": false}, "notes_on_the_results": {"notes": ["The free electrons' plasma energy is 3.80 eV (3.7 across c and 4.1 along c). The plasmon is given for light polarised along c, where the crystal conducts best. That polarisation's ε₁ first rises through zero at 1.46 eV, but with an ε₂ of 40 that is too damped to count as a plasmon. The lowest zero that is sharp, or has little loss, is the plasmon at 10.36 eV.", "For light polarised along c, the ε₂ of the transitions between bands is already over 1 at 0.3 eV, the lowest energy that is looked at, so no onset is given. A clear window, in which it stays under 1 just above the plasmon, is looked for only where the plasmon lies under 5 eV.", "The absorption of a small sphere of it in water has no strong, clear peak between 0.5 and 5 eV, but rises to 38 μm² per μm³ by 5 eV. The sphere's plasmon needs ε₁ near −3.5 and a small ε₂.", "From 0.72 eV to 0.89 eV, ε₁ is negative for one polarisation and positive for another. But to count as hyperbolic it has to be larger in size than ε₂ in both, and no such range is 0.05 eV wide. Within that stretch it comes nearest at 0.80 eV, where ε is 2.2 + 78i across c and −6.7 + 76i along c.", "The remaining notes are on the crystal's structure and ground state.", "Another structure of this formula, one built by analogy with a form of V₆FeNi, in space group Pm-3, lies 51 meV per atom below the crystal.", "The magnetic order is undecided, since the lowest states are too close to rank with confidence."]}, "run_times": {"this_property": ["r²SCAN single point with independent-particle optics (8 atoms, 864 k-points, 130 bands, k·p interpolation between the k-points, spin-polarised): 6.1 min on 4 vCPUs (Intel Xeon)."]}}